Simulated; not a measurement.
{"formula": "BaSrCu2", "space_group": "P6_3mc", "property": "orbital make-up of the electronic states", "method": {"name": "r²SCAN+rVV10, with Löwdin's projections of the states", "program": "our DFT code", "known_error": "In our tests on 61 crystals, our DFT code and VASP agreed within 0.05 eV on a centre and 1 point on a share nine times in ten, but another choice of orbitals often changes a share by 10 to 60% of itself, and typically moves a centre by 0.1 eV, or by 0.3 for an early metal's d and 0.7 for a metal's p."}, "notes": ["Our DFT code projects the states on free atoms' orbitals, made orthogonal by Löwdin's method, and our own script averages over energy, so counts and shares are approximate.", "A shell's centre is the mean energy of the middle 80% of its filled states, over all its element's atoms, and its marks are the means around their 10% and 90% points. Its count includes its share of the bonds, so a formally empty shell has one too.", "Energies are from the Fermi level, and states are counted down to −12 eV, or −17 for Ba 5p. A shell may have gaps between its marks, so its centre is a mean and needn't be a level. Weight in a distant band can pull a mark far out, and the centre too.", "Densities of states are of both spins, and are converged to about 5%, except beside narrow peaks and in dips. Those at the Fermi level are averaged over about 0.1 eV, so beside a steep edge they take in its tail.", "The rest of the states lies in shells that aren't named, such as most elements' outer s, or in no orbital, as between the atoms. Most metals' empty p shells aren't projected on, so their neighbours' counts and shares take in part of that weight.", "The empty d shells of Ba and Sr are projected on for the shares, and not for the counts.", "The d shells of Ba and Sr are wide enough to take in part of the neighbours' states, so their weight at the Fermi level can be too high.", "These states are calculated without spin–orbit coupling, which would split Ba 5p."], "values": {"filled_shells": {"Ba 5p": {"electrons_per_atom": 6.0, "centre_eV": -14.31, "lower_mark_eV": -14.5, "upper_mark_eV": -14.2}, "Cu 3d": {"electrons_per_atom": 9.9, "centre_eV": -3.07, "lower_mark_eV": -3.7, "upper_mark_eV": -2.3}}, "states_at_the_fermi_level_per_eV_per_atom": 0.46, "mean_states_per_eV_per_atom_in_ranges_from_the_fermi_level": {"−1.5 to 0 eV": 0.47, "−0.3 to 0 eV": 0.37, "0 to 0.3 eV": 0.98, "0 to 1.5 eV": 1.11}, "shares_at_the_fermi_level_percent": {"Ba 5d": 33, "Sr 4d": 27, "Cu 3d": 5, "the rest": 35}, "states_at_the_fermi_level_per_eV_per_atom_of_its_element": {"Ba 5d": 0.61, "Sr 4d": 0.5, "Cu 3d": 0.042}}, "structure": {"cell": {"a": 4.334, "c": 16.016}, "sites": [["Ba", "2b", "1/3", "2/3", 0], ["Sr", "2b", "1/3", "2/3", 0.2547], ["Cu", "2a", 0, 0, 0.1328], ["Cu", "2b", "1/3", "2/3", 0.6329]], "relaxed_in": "r²SCAN+rVV10", "starting_structure": "a calculated one from the Open Quantum Materials Database"}, "ground_state": {"method": "r²SCAN+rVV10", "program": "our DFT code", "energy_above_hull_meV_per_atom": 5, "magnetic_order": "none"}, "notes_on_the_results": {"notes": ["Within 1.5 eV of the Fermi level the density of states, per eV and atom and averaged over about 0.1 eV, is highest (1.58) at +1.40 eV. Within 1.5 eV of the Fermi level it is lowest (0.13) at −1.00 eV."]}, "run_times": {"this_property": ["Our DFT code, r²SCAN+rVV10 single point with density of states, 2 runs (8 atoms, 300 k-points, 1,296-point k-mesh for the density of states): 30 to 35 s each on 16 vCPUs (AMD EPYC).", "Of these, the runs added for the analysis of the shells (methods run: r²SCAN+rVV10) used 8.0 vCPU-minutes.", "Of these, the runs added for the analysis of the Fermi level (methods run: r²SCAN+rVV10) used 9.3 vCPU-minutes.", "A calculation may also rest on runs that weren't added for it."]}}